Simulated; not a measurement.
{"formula": "Sc2Ni2Zn3", "space_group": "C2/m", "property": "Bader charges", "method": {"name": "r²SCAN, with Bader's analysis of the density", "program": "our DFT code", "known_error": "In our tests on over 100 crystals, our DFT code's and VASP's mean charges of an element differed by 0.01 e in the median, and by about 0.3 e at most, in perchlorates, where our DFT code's match a calculation with all the electrons."}, "notes": ["Sites are numbered by element in the order of the structure's list, and are given only where an element's atoms differ by 0.05 e or more.", "A Bader charge is not an oxidation state: in a salt it's usually smaller, and in an alloy it also counts how the atoms share the space.", "Our own script averages the atoms' charges, and gives any maximum of the density on a bond between two like atoms of a non-metal or metalloid to those atoms.", "Electrons between the atoms, as in an electride, count as an atom's unless the density has a maximum there."], "caution": "The crystal's structure or ground state is in some doubt; see the notes after the results.", "values": {"mean_charges_e": {"Sc": 1.52, "Ni": -0.83, "Zn": -0.46}, "charges_of_unlike_sites_e": {"Zn1": -0.28, "Zn2": -0.55}, "mean_basin_volumes_Å3": {"Sc": 11.4, "Ni": 16.2, "Zn": 17.2}}, "structure": {"cell": {"a": 9.282, "b": 3.961, "c": 6.112, "beta": 108.06}, "sites": [["Sc", "4i", 0.3698, 0, 0.2677], ["Ni", "4i", 0.1223, 0, 0.4357], ["Zn", "2a", 0, 0, 0], ["Zn", "4i", 0.3449, 0, 0.7787]], "relaxed_in": "r²SCAN", "starting_structure": "a calculated one from the Alexandria database"}, "ground_state": {"method": "r²SCAN", "program": "our DFT code", "energy_above_hull_meV_per_atom": 74, "magnetic_order": "none"}, "notes_on_the_results": {"notes": ["The remaining notes are on the crystal's structure and ground state.", "The crystal lies 74 meV per atom above another structure of this formula, one built by analogy with a form of Ca₂Ni₂Zn₃, in space group C2/m too but with its atoms arranged differently."]}, "run_times": {"this_property": ["Our DFT code, r²SCAN single point with Bader charges (7 atoms, 972 k-points): 21 s on 16 vCPUs (Intel Xeon)."]}}